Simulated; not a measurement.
{"series": "Ions by the loss of F from PFₙ, in the gas", "what_changes": "the number of F ligands, n", "about": "These values are gathered from the members' own records, and the series may have further members that aren't given here. A pair of members is compared in the methods that have both. The methods disagree on it if two put it in opposite orders, each by more than any stated margin, and it's otherwise too close to tell if one is within that margin. Signs are counted likewise. A percentage is null where the mean size is within the margin. Agreement between methods doesn't show that they're right.", "quantities": [{"quantity": "the threshold at 0 K of dissociative attachment, with the electron on what is lost, in eV", "methods_and_checks": ["A threshold is the least energy that an electron has to bring for the parts at rest, with no barrier or resonance calculated, and a negative one means that the step gives out energy. Single points in PySCF, in a triple-zeta basis with diffuse functions (quadruple zeta for CCSD(T)), on ωB97X-D3(BJ) structures, with a shared spin–orbit shift and, unless the value is vertical, zero-point energy. A member may never have been made. Each ion has the lowest form that any start reached. Other isomers weren't searched for, and may lie lower. Thresholds of attachment aren't checked against measurements."], "members": [{"member": "e⁻ + PF2 → PF + F⁻", "ωB97M-V": 1.87, "PBE0-D3(BJ)": 1.81, "r²SCAN-D4": 1.82, "B2GP-PLYP-D3(BJ)": 1.7, "CCSD(T)": 1.73}, {"member": "e⁻ + PF3 → PF2 + F⁻", "ωB97M-V": 2.32, "PBE0-D3(BJ)": 2.2, "r²SCAN-D4": 2.23, "B2GP-PLYP-D3(BJ)": 2.17, "CCSD(T)": 2.3}, {"member": "e⁻ + PF4 → PF3 + F⁻", "ωB97M-V": -1.03, "PBE0-D3(BJ)": -0.75, "r²SCAN-D4": -0.57, "B2GP-PLYP-D3(BJ)": -1.0, "CCSD(T)": -1.02}, {"member": "e⁻ + PF5 → PF4 + F⁻", "ωB97M-V": 2.23, "PBE0-D3(BJ)": 2.14, "r²SCAN-D4": 2.13, "B2GP-PLYP-D3(BJ)": 2.15, "CCSD(T)": 2.35}], "agreement": {"margin": 0.05, "all methods": {"on_each_member's_sign": {"agree": 4, "disagree": 0}, "on_each_pair's_order": {"agree": 5, "disagree": 0, "too_close_to_tell": 1}}, "PBE0-D3(BJ) against ωB97M-V": {"on_each_member's_sign": {"agree": 4, "disagree": 0}, "on_each_pair's_order": {"agree": 6, "disagree": 0}, "mean_difference": 0.0025, "mean_absolute_difference_as_percent_of_the_mean_size": 7.4, "mean_absolute_difference_in_changes_between_members_as_percent_of_their_mean_size": 11.8}, "r²SCAN-D4 against ωB97M-V": {"on_each_member's_sign": {"agree": 4, "disagree": 0}, "on_each_pair's_order": {"agree": 6, "disagree": 0}, "mean_difference": 0.055, "mean_absolute_difference_as_percent_of_the_mean_size": 9.4, "mean_absolute_difference_in_changes_between_members_as_percent_of_their_mean_size": 16.5}, "B2GP-PLYP-D3(BJ) against ωB97M-V": {"on_each_member's_sign": {"agree": 4, "disagree": 0}, "on_each_pair's_order": {"agree": 5, "disagree": 0, "too_close_to_tell": 1}, "mean_difference": -0.0925, "mean_absolute_difference_as_percent_of_the_mean_size": 5.8, "mean_absolute_difference_in_changes_between_members_as_percent_of_their_mean_size": 6.4}, "CCSD(T) against ωB97M-V": {"on_each_member's_sign": {"agree": 4, "disagree": 0}, "on_each_pair's_order": {"agree": 5, "disagree": 0, "too_close_to_tell": 1}, "mean_difference": -0.0075, "mean_absolute_difference_as_percent_of_the_mean_size": 3.9, "mean_absolute_difference_in_changes_between_members_as_percent_of_their_mean_size": 7.8}}}, {"quantity": "the threshold at 0 K of dissociative ionisation, in eV", "methods_and_checks": ["A threshold is the least energy that an electron has to bring for the parts at rest, with no barrier or resonance calculated, and a negative one means that the step gives out energy. Single points in PySCF, in a triple-zeta basis with diffuse functions (quadruple zeta for CCSD(T)), on ωB97X-D3(BJ) structures, with a shared spin–orbit shift and, unless the value is vertical, zero-point energy. A member may never have been made. Each ion has the lowest form that any start reached. Other isomers weren't searched for, and may lie lower. The check that follows covers only the members that are marked as within it. On 16 measured thresholds of dissociative ionisation (of halomethanes, three hydrides and three carbonyls), ωB97M-V is off by a mean of 0.25 eV (2.1%), which passes the limit of 3% that was set beforehand, as do its trends."], "members": [{"member": "e⁻ + PF3 → PF2⁺ + F + 2 e⁻", "ωB97M-V": 14.38, "PBE0-D3(BJ)": 14.45, "r²SCAN-D4": 14.55, "B2GP-PLYP-D3(BJ)": 14.4, "CCSD(T)": 14.46}, {"member": "e⁻ + PF4 → PF3⁺ + F + 2 e⁻", "ωB97M-V": 13.7, "PBE0-D3(BJ)": 13.65, "r²SCAN-D4": 13.74, "B2GP-PLYP-D3(BJ)": 13.61, "CCSD(T)": 13.66}, {"member": "e⁻ + PF5 → PF4⁺ + F + 2 e⁻", "ωB97M-V": 13.13, "PBE0-D3(BJ)": 13.06, "r²SCAN-D4": 13.16, "B2GP-PLYP-D3(BJ)": 13.05, "CCSD(T)": 13.11}], "agreement": {"margin": 0.05, "all methods": {"on_each_member's_sign": {"agree": 3, "disagree": 0}, "on_each_pair's_order": {"agree": 3, "disagree": 0}}, "PBE0-D3(BJ) against ωB97M-V": {"on_each_member's_sign": {"agree": 3, "disagree": 0}, "on_each_pair's_order": {"agree": 3, "disagree": 0}, "mean_difference": -0.0167, "mean_absolute_difference_as_percent_of_the_mean_size": 0.5, "mean_absolute_difference_in_changes_between_members_as_percent_of_their_mean_size": 11.2}, "r²SCAN-D4 against ωB97M-V": {"on_each_member's_sign": {"agree": 3, "disagree": 0}, "on_each_pair's_order": {"agree": 3, "disagree": 0}, "mean_difference": 0.08, "mean_absolute_difference_as_percent_of_the_mean_size": 0.6, "mean_absolute_difference_in_changes_between_members_as_percent_of_their_mean_size": 11.2}, "B2GP-PLYP-D3(BJ) against ωB97M-V": {"on_each_member's_sign": {"agree": 3, "disagree": 0}, "on_each_pair's_order": {"agree": 3, "disagree": 0}, "mean_difference": -0.05, "mean_absolute_difference_as_percent_of_the_mean_size": 0.5, "mean_absolute_difference_in_changes_between_members_as_percent_of_their_mean_size": 8.8}, "CCSD(T) against ωB97M-V": {"on_each_member's_sign": {"agree": 3, "disagree": 0}, "on_each_pair's_order": {"agree": 3, "disagree": 0}, "mean_difference": 0.00667, "mean_absolute_difference_as_percent_of_the_mean_size": 0.3, "mean_absolute_difference_in_changes_between_members_as_percent_of_their_mean_size": 9.6}}}, {"quantity": "the threshold at 0 K of dissociative attachment, with the electron on what remains, in eV", "methods_and_checks": ["A threshold is the least energy that an electron has to bring for the parts at rest, with no barrier or resonance calculated, and a negative one means that the step gives out energy. Single points in PySCF, in a triple-zeta basis with diffuse functions (quadruple zeta for CCSD(T)), on ωB97X-D3(BJ) structures, with a shared spin–orbit shift and, unless the value is vertical, zero-point energy. A member may never have been made. Each ion has the lowest form that any start reached. Other isomers weren't searched for, and may lie lower. Thresholds of attachment aren't checked against measurements."], "members": [{"member": "e⁻ + PF3 → PF2⁻ + F", "ωB97M-V": 4.89, "PBE0-D3(BJ)": 4.79, "r²SCAN-D4": 4.93, "B2GP-PLYP-D3(BJ)": 4.88, "CCSD(T)": 4.91}, {"member": "e⁻ + PF4 → PF3⁻ + F", "ωB97M-V": 2.66, "PBE0-D3(BJ)": 2.68, "r²SCAN-D4": 2.89, "B2GP-PLYP-D3(BJ)": 2.7, "CCSD(T)": 2.77}, {"member": "e⁻ + PF5 → PF4⁻ + F", "ωB97M-V": 2.44, "PBE0-D3(BJ)": 2.49, "r²SCAN-D4": 2.66, "B2GP-PLYP-D3(BJ)": 2.53, "CCSD(T)": 2.66}], "agreement": {"margin": 0.05, "all methods": {"on_each_member's_sign": {"agree": 3, "disagree": 0}, "on_each_pair's_order": {"agree": 3, "disagree": 0}}, "PBE0-D3(BJ) against ωB97M-V": {"on_each_member's_sign": {"agree": 3, "disagree": 0}, "on_each_pair's_order": {"agree": 3, "disagree": 0}, "mean_difference": -0.01, "mean_absolute_difference_as_percent_of_the_mean_size": 1.7, "mean_absolute_difference_in_changes_between_members_as_percent_of_their_mean_size": 6.1}, "r²SCAN-D4 against ωB97M-V": {"on_each_member's_sign": {"agree": 3, "disagree": 0}, "on_each_pair's_order": {"agree": 3, "disagree": 0}, "mean_difference": 0.163, "mean_absolute_difference_as_percent_of_the_mean_size": 4.9, "mean_absolute_difference_in_changes_between_members_as_percent_of_their_mean_size": 7.8}, "B2GP-PLYP-D3(BJ) against ωB97M-V": {"on_each_member's_sign": {"agree": 3, "disagree": 0}, "on_each_pair's_order": {"agree": 3, "disagree": 0}, "mean_difference": 0.04, "mean_absolute_difference_as_percent_of_the_mean_size": 1.4, "mean_absolute_difference_in_changes_between_members_as_percent_of_their_mean_size": 4.1}, "CCSD(T) against ωB97M-V": {"on_each_member's_sign": {"agree": 3, "disagree": 0}, "on_each_pair's_order": {"agree": 3, "disagree": 0}, "mean_difference": 0.117, "mean_absolute_difference_as_percent_of_the_mean_size": 3.5, "mean_absolute_difference_in_changes_between_members_as_percent_of_their_mean_size": 8.2}}}]}